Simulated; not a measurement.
{"formula": "Fr2RbAs", "space_group": "P6_3/mmc", "property": "relaxed structure and formation energy", "method": {"name": "r²SCAN+rVV10", "program": "dft", "known_error": "On compounds with a large volume per atom in our tests, it missed measured formation enthalpies by 0.06 eV per atom and volumes by 1.7% on average."}, "notes": ["A learned potential took the relaxation's first steps, and DFT finished it. No distortion of lower symmetry was looked for, except any that an order of spins or orbitals brings, so the crystal may be unstable against one.", "The values with spin–orbit coupling rest on a further run, with no atom moved. All the others leave it out.", "The hull is built from a list of measured and predicted phases of these elements, in the same method. Most of those were relaxed by a learned potential and then loosely by DFT, which in a few left the potential's cell as it was.", "Our list of phases has no other structure of this formula, so none was compared.", "Nearly all the compounds of Fr from which the hull is built are copies of like elements' compounds, so a missing competing phase is likelier than usual.", "Francium has no stable isotope, so this crystal is radioactive."], "caution": "Some of these results are doubtful; see the notes after them.", "values": {"formation_energy_eV_per_atom": -0.402, "energy_above_hull_meV_per_atom": 0, "band_gap_eV": 0.0, "states_at_fermi_level_per_eV_per_atom": null, "unenhanced_sommerfeld_coefficient_mJ_per_K2_per_mol_of_atoms": null, "density_g_per_cm3": 5.34, "volume_Å3_per_atom": 47.12, "magnetic_order": "none", "formation_energy_with_spin_orbit_eV_per_atom": -0.411, "band_gap_with_spin_orbit_eV": 0.0, "states_at_fermi_level_with_spin_orbit_per_eV_per_atom": null, "dimensions_of_bonding": 3, "is_polar": false, "nearest_neighbours_Å": {"Rb–As": 3.52, "Fr–Fr": 3.9}, "neighbours": {"Fr": "4 Fr (1 at 3.90 and 3 at 4.03 Å), 4 As (1 at 3.91 and 3 at 4.02 Å) and 3 Rb at 4.02 Å [FrAs₄ tetrahedron, angles 99 to 119°]", "Rb": "3 As at 3.52 Å and 6 Fr at 4.02 Å", "As": "3 Rb at 3.52 Å and 8 Fr (2 at 3.91 and 6 at 4.02 Å)"}, "lowest_mixture_of_other_formulas": [{"formula": "Fr3As", "space_group": "P6_3cm", "share_of_atoms": 0.667, "formation_energy_eV_per_atom": -0.389, "structure_is_by_analogy": true}, {"formula": "Rb3As", "space_group": "P6_3/mmc", "share_of_atoms": 0.333, "formation_energy_eV_per_atom": -0.417, "structure_is_from": "the Materials Project"}], "energy_above_that_mixture_meV_per_atom": -4}, "structure": {"cell": {"a": 6.096, "c": 11.711}, "sites": [["Fr", "4f", "1/3", "2/3", 0.5836], ["Rb", "2b", 0, 0, 0.25], ["As", "2c", "1/3", "2/3", 0.25]], "relaxed_in": "r²SCAN+rVV10", "before_relaxation": {"source": "a guess, made by putting other elements into another crystal's structure, with its cell estimated from like compounds, by learned potentials and a fit to DFT's volumes", "space_group": "P6_3/mmc", "cell": {"a": 6.248, "c": 11.553}, "sites": [["Fr", "4f", "1/3", "2/3", 0.5818], ["Rb", "2b", 0, 0, 0.25], ["As", "2c", "1/3", "2/3", 0.25]]}}, "notes_on_the_results": {"notes": ["The formation energy is relative to bcc Fr (a calculated form, as the solid has never been made), bcc Rb and grey As.", "The relaxed crystal is itself among the listed phases, one built by analogy with a form of Cs₂RbAs.", "No moments survive from a start with parallel spins.", "It has no gap, as the valence and conduction bands overlap, by at least 0.10 eV.", "With spin–orbit coupling it has no gap, as the valence and conduction bands overlap by at least 0.08 eV. Without it there is none, as they overlap by at least 0.10 eV. The two overlaps come from different k-points, so a change in them needn't all be the coupling's.", "Its bands, in r²SCAN+rVV10, touch or overlap only slightly, and that functional can close a real gap.", "No value is given for the states at the Fermi level or the Sommerfeld coefficient, since the states vary too steeply with energy there for an average to describe them."]}, "run_times": {"relaxation_and_ground_state": ["The learned potential PET-MAD, first guess at the structure, which DFT may not use (8 atoms): 13 s on 4 vCPUs (AMD EPYC).", "r²SCAN+rVV10 single point, 3 runs (8 atoms): from 17 s (108 k-points, light settings) to 56 s (32 k-points, spin-polarised) on 4 vCPUs (Intel Xeon), summing to 2.0 min.", "r²SCAN+rVV10 relaxation, 2 runs (8 atoms): 33 s (320 k-points, 2 steps) and 65 s (144 k-points, 6 steps) on 16 vCPUs (Intel Xeon).", "r²SCAN+rVV10 single point with band energies, 2 runs (8 atoms, 196 k-points): 25 s (bands at 189 k-points) and 28 s (bands at 84 k-points) on 16 vCPUs (Intel Xeon).", "r²SCAN+rVV10 single point with band energies (8 atoms, 196 k-points, bands at 18 k-points): 46 s on 4 vCPUs (Intel Xeon).", "r²SCAN+rVV10 single point with density of states (8 atoms, 75 k-points, 600-point k-mesh for the density of states): 11 s on 16 vCPUs (Intel Xeon).", "r²SCAN+rVV10+SOC single point with density of states (8 atoms, 75 k-points, 600-point k-mesh for the density of states): 2.5 min on 16 vCPUs (Intel Xeon).", "r²SCAN+rVV10+SOC single point with band energies (8 atoms, 75 k-points, bands at 9 k-points): 76 s on 16 vCPUs (Intel Xeon).", "Together these used 1.9 vCPU-hours."]}}